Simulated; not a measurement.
{"formula": "Ni5HfO4(BO3)2", "space_group": "Pnma", "property": "Bader charges", "method": {"name": "r²SCAN+U (U = 2.4 eV on Ni), with Bader's analysis of the density", "program": "our DFT code", "known_error": "In our tests on over 100 crystals, our DFT code's and VASP's mean charges of an element differed by 0.01 e in the median, and by about 0.3 e at most, in perchlorates, where our DFT code's match a calculation with all the electrons."}, "notes": ["Sites are numbered by element in the order of the structure's list, and are given only where an element's atoms differ by 0.05 e or more.", "A Bader charge is not an oxidation state: in a salt it's usually smaller, and in an alloy it also counts how the atoms share the space.", "Our own script averages the atoms' charges, and gives any maximum of the density on a bond between two like atoms of a non-metal or metalloid to those atoms.", "The values leave out spin–orbit coupling.", "The remaining notes are on the crystal's structure and ground state.", "In our tests on oxides of divalent Mn or Ni, the gap in r²SCAN with a U was mostly too narrow, by up to 1.8 eV.", "r²SCAN+U can choose the wrong magnetic order, or give one to a crystal that really has none."], "values": {"mean_charges_e": {"Ni": 1.34, "Hf": 2.71, "B": 2.41, "O": -1.42}, "charges_of_unlike_sites_e": {"O1": -1.51, "O2": -1.5, "O3": -1.51, "O4": -1.51, "O5": -1.49, "O6": -1.49, "O7": -1.3, "O8": -1.31}, "mean_basin_volumes_Å3": {"Ni": 8.8, "Hf": 9.7, "B": 1.6, "O": 11.9}}, "structure": {"cell": {"a": 9.326, "b": 6.115, "c": 12.332}, "sites": [["Ni", "4a", 0, 0, 0], ["Ni", "4c", 0.0068, 0.25, 0.4977], ["Ni", "4c", 0.2619, 0.25, 0.386], ["Ni", "8d", 0.0009, 0.5056, 0.7169], ["Hf", "4c", 0.2397, 0.25, 0.8833], ["B", "4c", 0.2274, 0.25, 0.1439], ["B", "4c", 0.2772, 0.25, 0.6352], ["O", "4c", 0.1298, 0.25, 0.6401], ["O", "4c", 0.1517, 0.25, 0.2392], ["O", "4c", 0.1533, 0.25, 0.0451], ["O", "4c", 0.3521, 0.25, 0.7335], ["O", "4c", 0.3534, 0.25, 0.5399], ["O", "4c", 0.3752, 0.25, 0.1428], ["O", "8d", 0.1019, 0.4984, 0.8559], ["O", "8d", 0.1116, 0.5054, 0.4239]], "relaxed_in": "r²SCAN+U (U = 2.4 eV on Ni)", "starting_structure": "a measured one from the Crystallography Open Database"}, "ground_state": {"method": "r²SCAN+U", "program": "our DFT code", "energy_above_hull_meV_per_atom": 0, "magnetic_order": "antiferromagnetic"}, "run_times": {"this_property": ["Our DFT code, r²SCAN+U single point with Bader charges (72 atoms, 60 k-points, spin-polarised): 7.6 min on 16 vCPUs (AMD EPYC)."]}}